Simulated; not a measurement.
{"formula": "WNi4Ir", "space_group": "F-43m", "property": "Mössbauer parameters", "of": {"nucleus": "193Ir"}, "method": {"name": "r²SCAN", "program": "dft", "known_error": "In our tests its isomer shifts missed 7 measured ones by 0.12 mm/s on average, of a range of 2.5, but none was in an alloy."}, "notes": ["The parameters are for atoms at rest. They are calculated with harder PAW data than usual. Velocities are for the γ ray of 73 keV.", "The hyperfine field rests on the calculated magnetic order, leaves out its orbital and dipolar parts, which can be as large, and isn't given as a value. It has hardly been tested at this nucleus, and may be several times off.", "The isomer shift is against Ir metal, from the density at the nucleus by a straight line that is fitted to the measured shifts of 7 sites. So few sites make the known error itself unsure, and five of them are complex ions, which we calculated in salts of our own choice.", "The values leave out spin–orbit coupling."], "caution": "The crystal's structure or ground state is in some doubt; see the notes after the results.", "values": {"sites": {"Ir": {"isomer_shift_mm_per_s": 0.13, "quadrupole_splitting_mm_per_s": 0, "contact_hyperfine_field_T": null}}}, "structure": {"cell": {"a": 6.542}, "sites": [["W", "4a", 0, 0, 0], ["Ni", "16e", 0.6247, 0.6247, 0.6247], ["Ir", "4c", 0.25, 0.25, 0.25]], "relaxed_in": "r²SCAN", "starting_structure": "a calculated one from the Alexandria database"}, "ground_state": {"method": "r²SCAN", "program": "dft", "energy_above_hull_meV_per_atom": 62, "magnetic_order": "ferromagnetic"}, "notes_on_the_results": {"notes": ["At Ir the calculation gives a contact hyperfine field of −4.3 T, counted as positive along the crystal's net spin moment.", "By Löwdin's projections, Ir's d orbitals hold 8.01 electrons. These counts move charge from anions to cations, so they compare only between sites with like neighbours, and to about 0.03 electron.", "The remaining notes are on the crystal's structure and ground state.", "DFT often gives a metal weak moments that the real one lacks, so this one's may not be real."]}, "run_times": {"this_property": ["r²SCAN single point with electric field gradients (6 atoms, 18×18×18 k-mesh, spin-polarised, 800 eV cutoff): 77 s on 16 vCPUs (AMD EPYC).", "r²SCAN single point with electric field gradients (6 atoms, 14×14×14 k-mesh, spin-polarised, 800 eV cutoff): 2.5 min on 4 vCPUs (AMD EPYC).", "r²SCAN single point (6 atoms, 12×12×12 k-mesh, spin-polarised): 62 s on 4 vCPUs (AMD EPYC).", "Together these used 35 vCPU-minutes."]}}